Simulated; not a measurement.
{"formula": "YNb2N4", "space_group": "Cmcm", "property": "Bader charges", "method": {"name": "r²SCAN, with Bader's analysis of the density", "program": "our DFT code", "known_error": "In our tests on over 100 crystals, our DFT code's and VASP's mean charges of an element differed by 0.01 e in the median, and by about 0.3 e at most, in perchlorates, where our DFT code's match a calculation with all the electrons."}, "notes": ["Sites are numbered by element in the order of the structure's list, and are given only where an element's atoms differ by 0.05 e or more.", "A Bader charge is not an oxidation state: in a salt it's usually smaller, and in an alloy it also counts how the atoms share the space.", "Our own script averages the atoms' charges, and gives any maximum of the density on a bond between two like atoms of a non-metal or metalloid to those atoms.", "Electrons between the atoms, as in an electride, count as an atom's unless the density has a maximum there."], "structure": {"cell": {"a": 3.122, "b": 10.196, "c": 10.31}, "sites": [["Y", "4c", 0, 0.1154, 0.25], ["Nb", "8f", 0, 0.3707, 0.0678], ["N", "4a", 0, 0, 0], ["N", "4c", 0, 0.4436, 0.25], ["N", "8f", 0, 0.2686, 0.6129]], "relaxed_in": "r²SCAN", "starting_structure": "a calculated one from the Open Quantum Materials Database"}, "values": {"mean_charges_e": {"Y": 2.03, "Nb": 2.32, "N": -1.67}, "charges_of_unlike_sites_e": {"N1": -1.71, "N2": -1.62, "N3": -1.67}, "mean_basin_volumes_Å3": {"Y": 12.0, "Nb": 10.1, "N": 12.5}}, "ground_state": {"method": "r²SCAN", "program": "our DFT code", "energy_above_hull_meV_per_atom": 0, "magnetic_order": "none"}, "run_times": {"this_property": ["Our DFT code, r²SCAN single point with Bader charges (14 atoms, 576 k-points): 12 s on 16 vCPUs (AMD EPYC)."]}}